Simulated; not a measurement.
{"formula": "LuFe2O4", "space_group": "Pm", "property": "orbital make-up of the electronic states", "method": {"name": "r²SCAN+U (U = 2.5 eV on Fe), with Löwdin's projections of the states", "program": "our DFT code", "known_error": "In our tests on eleven compounds of Cr to Ni, VASP's U, which acts on other orbitals than our DFT code's, gave the d states 1 to 9 points more of the valence edge, in one made the lowest empty state another band's, and moved the d states' centre up by up to 0.4 eV and the anion's p down by up to 0.6 in the five where those were compared, while another choice of orbitals often changes a share by 10 to 60% of itself."}, "notes": ["Our DFT code projects the states on free atoms' orbitals, made orthogonal by Löwdin's method, and our own script averages over energy, so counts and shares are approximate.", "A shell's centre is the mean energy of the middle 80% of its filled states, over all its element's atoms, and its marks are the means around their 10% and 90% points. Its count includes its share of the bonds, so a formally empty shell has one too.", "What a shell has below the lowest energy that is counted, as in the 2s bands of N, O and F, is left out, so its count can be short.", "Energies are from the valence-band top, and states are counted down to −12 eV. A shell may have gaps between its marks, so its centre is a mean and needn't be a level. Weight in a distant band can pull a mark far out, and the centre too.", "The U lowers the filled states of the shell that it acts on and raises the empty ones, so these figures depend on its size.", "The shares of the highest filled and the lowest empty state are means over any states that are degenerate with them. Those within 0.3 eV can differ, since a flatter band nearby can outweigh that state.", "The rest of the states lies in shells that aren't named, such as most elements' outer s, or in no orbital, as between the atoms. Most metals' empty p shells aren't projected on, so their neighbours' counts and shares take in part of that weight.", "The d shell of Lu is wide enough to take in part of the neighbours' states, so its weight in the filled states can be too high.", "r²SCAN puts Lu's filled 4f levels too high, so their centre is too shallow.", "These states are calculated without spin–orbit coupling, which would split Lu 4f.", "The remaining notes are on the crystal's structure and ground state.", "In our tests on oxides, the gap in r²SCAN with a U missed measured ones by 0.5 eV on average, and was about as often too wide as too narrow.", "r²SCAN+U can choose the wrong magnetic order, or give one to a crystal that really has none."], "caution": "The crystal's structure or ground state is in some doubt; see the notes after the results.", "structure": {"cell": {"a": 5.82, "b": 3.249, "c": 8.389, "beta": 100.3}, "sites": [["Lu", "1a", 0, 0, 0], ["Lu", "1b", 0.4623, 0.5, 0.8685], ["Fe", "1a", 0.123, 0, 0.5658], ["Fe", "1a", 0.6607, 0, 0.5723], ["Fe", "1b", 0.3322, 0.5, 0.3062], ["Fe", "1b", 0.7997, 0.5, 0.293], ["O", "1a", 0.0861, 0, 0.313], ["O", "1a", 0.2049, 0, 0.8014], ["O", "1a", 0.5611, 0, 0.3299], ["O", "1a", 0.6895, 0, 0.7999], ["O", "1b", 0.2609, 0.5, 0.0732], ["O", "1b", 0.3939, 0.5, 0.5581], ["O", "1b", 0.7742, 0.5, 0.0631], ["O", "1b", 0.8711, 0.5, 0.539]], "relaxed_in": "r²SCAN+U (U = 2.5 eV on Fe)", "starting_structure": "a calculated one from the Open Quantum Materials Database"}, "values": {"filled_shells": {"Lu 5d": {"electrons_per_atom": 1.2, "centre_eV": -4.16, "lower_mark_eV": -6.0, "upper_mark_eV": -2.2}, "Lu 4f": {"electrons_per_atom": 14.0, "centre_eV": -2.85, "lower_mark_eV": -3.4, "upper_mark_eV": -2.3}, "Fe 3d": {"electrons_per_atom": 5.9, "centre_eV": -5.11, "lower_mark_eV": -7.6, "upper_mark_eV": -1.2}, "O 2p": {"electrons_per_atom": 5.1, "centre_eV": -3.71, "lower_mark_eV": -6.2, "upper_mark_eV": -1.7}}, "shares_within_0.3_eV_of_the_valence_band_top_percent": {"Fe 3d": 83, "O 2p": 16, "the rest": 1}, "shares_within_0.3_eV_of_the_conduction_band_bottom_percent": {"Fe 3d": 90, "O 2p": 8, "the rest": 1}, "shares_of_the_highest_filled_state_percent": {"Fe 3d": 76, "O 2p": 22, "the rest": 2}, "shares_of_the_lowest_empty_state_percent": {"Fe 3d": 86, "O 2p": 12, "the rest": 2}}, "ground_state": {"method": "r²SCAN+U", "program": "our DFT code", "energy_above_hull_meV_per_atom": 27, "magnetic_order": "antiferromagnetic"}, "notes_on_the_results": {"notes": ["The remaining notes are on the crystal's structure and ground state.", "Another structure of this formula, one from the Materials Project in space group P-1, lies 7 meV per atom below the crystal.", "The lowest calculated mixture of competing phases rests on the fitted energy of Fe, with which that metal's compounds are usually off by 0.1 eV for each of its atoms, and seldom by over 0.3. Alloys and other metal-rich compounds of Fe are left out in r²SCAN+U, and one of them might lower the mixture.", "In its magnetic order, a distortion shifts atoms by up to 0.02 Å, which is averaged out in the structure that is given.", "The electrons with a U may settle in several states, and this is the lowest that a search found in this cell."]}, "run_times": {"this_property": ["Our DFT code, r²SCAN+U single point with density of states (28 atoms, 60 k-points, 630-point k-mesh for the density of states, spin-polarised): 6.7 min on 16 vCPUs (AMD EPYC)."]}}